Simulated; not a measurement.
{"material": "amorphous C₆₃H₂₂Si₈N₇ at 1.987 g/cm³", "nominal_atomic_percent": {"C": 63.0, "H": 22.0, "N": 7.0, "Si": 8.0}, "how_its_cells_were_made": "Learned potentials (NEPs) cooled 6 melts of about 117 atoms (starting temperature 3900 to 4000 K) at 8.8 to 140 K/ps, at the stated density. Of several coolings of each, the amorphous one of lowest energy was annealed by the learned potential PET-MAD. The amorphous ones were 5 from NEP89. VASP, in r²SCAN+rVV10 without spin, then relaxed each glass's atoms at 0 K. Springs hindered gas molecules from forming while it was hot. The density is an input. So fast a quench leaves far more dangling bonds than a real film has, and the composition may really crystallise or unmix.", "remarks": ["Some of these results are doubtful; see the notes after them."], "cell": "Number 3 of 5. One cell's values scatter about the glass's.", "atoms_in_the_cell": {"C": 74, "H": 26, "N": 8, "Si": 9}, "structure": {"method": "A learned potential's quench, last relaxed in r²SCAN+rVV10 by our DFT code.", "cubic_cell_side_angstrom": 10.227, "positions_angstrom": {"C": [[8.05, 3.38, 8.11], [1.64, 1.19, 1.97], [4.26, 5.44, 7.51], [4.61, 3.22, 0.34], [1.07, 8.12, 6.91], [0.62, 1.34, 9.61], [3.94, 2.74, 2.57], [3.83, 4.81, 6.39], [3.72, 2.45, 1.27], [1.78, 7.97, 1.34], [0.56, 6.17, 8.44], [8.33, 4.07, 6.97], [5.9, 9.8, 8.98], [8.03, 2.29, 2.02], [4.26, 10.16, 2.98], [2.04, 1.23, 3.36], [8.91, 2.51, 8.83], [7.76, 8.97, 1.89], [1.96, 1.68, 9.85], [4.01, 3.83, 9.45], [6.6, 4.72, 0.1], [8.28, 0.93, 2.28], [1.33, 0.84, 6.91], [8.65, 5.93, 9.58], [5.68, 0.51, 9.93], [10.13, 0.73, 0.39], [6.84, 2.33, 1.12], [9.08, 7.83, 8.07], [4.67, 4.79, 8.73], [3.71, 9.12, 2.39], [9.08, 8.94, 2.55], [9.81, 0.53, 4.22], [8.34, 9.16, 7.89], [7.91, 5.15, 0.33], [1.03, 0.98, 4.44], [4.82, 2.46, 6.44], [6.45, 7.06, 2.89], [3.36, 0.69, 3.9], [10.07, 1.89, 8.48], [9.29, 4.11, 4.67], [2.92, 8.01, 9.44], [6.67, 0.97, 6.43], [7.04, 8.96, 8.65], [6.93, 7.61, 8.87], [3.21, 2.2, 3.72], [9.87, 2.34, 6.01], [3.83, 3.37, 5.94], [6.83, 7.94, 1.85], [4.68, 6.96, 7.74], [8.92, 3.27, 2.51], [9.58, 3.08, 3.78], [9.52, 0.24, 2.72], [9.24, 3.6, 6.0], [5.88, 6.69, 8.72], [0.37, 0.68, 1.69], [6.57, 0.97, 0.75], [5.81, 5.42, 9.29], [7.45, 0.11, 1.52], [10.01, 1.94, 4.61], [6.01, 3.46, 0.61], [3.12, 0.3, 5.3], [0.26, 1.69, 7.12], [8.24, 7.02, 8.83], [2.47, 1.71, 0.92], [1.82, 0.61, 5.63], [0.12, 7.33, 7.76], [1.79, 8.16, 0.01], [5.23, 6.38, 2.69], [3.71, 7.55, 8.64], [3.1, 3.21, 4.79], [2.96, 8.06, 2.18], [4.3, 10.18, 6.09], [5.15, 1.09, 6.31], [10.03, 5.59, 9.46]], "H": [[0.84, 8.3, 9.72], [1.88, 0.44, 7.75], [4.92, 6.31, 1.64], [7.67, 4.88, 6.68], [6.99, 1.36, 7.4], [8.63, 2.44, 9.88], [7.14, 3.62, 8.61], [5.23, 0.33, 2.71], [8.96, 10.02, 8.15], [0.54, 9.03, 6.61], [2.99, 3.63, 9.18], [1.58, 5.83, 8.28], [2.55, 2.01, 9.01], [4.72, 3.44, 2.83], [1.24, 4.6, 0.32], [4.69, 0.94, 9.89], [7.08, 1.67, 5.7], [5.63, 3.01, 6.89], [6.08, 8.05, 1.07], [9.13, 0.39, 0.15], [3.57, 5.45, 5.58], [1.91, 8.46, 7.51], [2.53, 4.07, 4.44], [4.98, 9.56, 8.45], [1.31, 5.09, 5.72], [6.36, 5.76, 5.24]], "N": [[8.71, 6.99, 4.92], [3.51, 7.59, 5.09], [0.24, 4.69, 0.2], [0.81, 8.11, 4.0], [9.05, 9.86, 5.15], [1.15, 5.82, 5.05], [6.46, 8.36, 5.61], [9.9, 6.04, 2.55]], "Si": [[9.27, 4.78, 1.51], [0.29, 7.67, 2.36], [7.6, 9.63, 6.17], [4.78, 8.37, 6.15], [7.01, 6.98, 4.72], [9.39, 8.44, 4.35], [3.84, 7.1, 3.49], [1.73, 7.43, 5.3], [9.81, 5.79, 4.28]]}}, "density": {"method": "It's an input.", "g_per_cm3": 1.99}, "pressure": {"method": "The static pressure at that density, in r²SCAN+rVV10 by our DFT code.", "known_error": "It was within 1.5 GPa of VASP's in 19 films. It depends on the quench, and isn't a prediction of a deposited film's stress.", "gpa": 0.7}, "thermal_conductivity": {"method": "Calculated by the harmonic theory of Allen and Feldman, in r²SCAN+rVV10 without spin, by our plane-wave PAW DFT code. That relaxed the cell's atoms again at its volume, to 0.003 eV/Å, and found its force constants by perturbation theory, at 500 eV and the k-point (¼, ¼, ¼). They were interpolated to 4×4×4 wavevectors. The long-ranged forces of the Born charges are left out in this cell, where the filled and empty levels at that k-point, which may be a defect's, lie within 0.5 eV, and the levels there are smeared by 0.05 eV. A mode's diffusivity sums its couplings to the others by the heat flux, and we gave that sum's delta function a Gaussian's standard deviation of 2.3 meV, which is four spacings of the lower half of the modes. The modes have Bose–Einstein statistics, and the structure is frozen at every temperature. Anharmonicity, the long free paths of sound waves, any electrons' heat and a film's interfaces are left out.", "known_error": "It failed its check, and can read far too low. For 17 films of silicon nitride, silicon and carbon at room temperature, it gave a median 0.7 of the measured value, and 0.4 to 1.0 for eight in ten. It told them apart no better than one constant does. Hydrogenated silicon came out at a third of the measured value, and a bulk diamond-like carbon at under a tenth. Three carbon films read 0.8 to 1.5 at room temperature, and 0.4 to 0.9 at 100 K.", "at_300_k_w_per_m_k": 0.91, "along_x_y_and_z_at_300_k_w_per_m_k": [0.842, 0.846, 1.04], "by_temperature_w_per_m_k": {"100 K": 0.335, "150 K": 0.526, "200 K": 0.684, "250 K": 0.81, "300 K": 0.91, "400 K": 1.05, "500 K": 1.14, "600 K": 1.2}}, "notes_on_the_results": {"remarks": ["1 of the 6 melts ended with crystallites or stacked layers, and is left out."]}, "run_times": ["r²SCAN+rVV10 relaxation, perturbation theory and Allen–Feldman sums in our DFT code (117 atoms): 520 s on 16 vCPUs (AMD EPYC)."]}